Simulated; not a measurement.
{"material": "amorphous SiO₂/largely crystalline HfO₂ with an oxide layer of 50% Dy and 50% Po", "family": "dipole layers between amorphous silica and largely crystalline hafnia", "design": {"dopant": "Dy", "codopant": "Po", "share": 50}, "added_cations_1e14_per_cm2": {"Dy": 3.63, "Po": 3.63}, "method": "Learned potentials made this structure. NEP89 quenched the two films, and PET-MAD relaxed them, and then, with every mass set to 25 u, melted the middle of the stack at 5000 K, held it at 3200 K for 4.5 ps, cooled it to 1400 K in 9 ps and then to 100 K, and relaxed it. r²SCAN in our DFT code at 500 eV (PAW, Γ point, dipole correction) then relaxed it for up to 12 steps, towards 0.12 eV/Å. Atoms tagged 0 stayed where the potentials put them, and those tagged 2 moved as one body. The undoped stacks' and crystalline oxides' values were calculated beforehand in our DFT code, with the same PAW files. A threshold shift is the vacuum step of a blank, which is the same stack with a layer of HfO₂, less this stack's. The learned potential is poor for open 4f shells, so it melted Y in place of Dy, and only the DFT relaxation tells the two apart. There Dy is trivalent, with its 4f electrons held in the core, so their levels are left out of the gap.", "check_against_measurements": "This method missed its check: for six elements, differences between mean shifts were 0.32 V off, where 0.25 was allowed and predicting no change gives 0.44. That supports a large change's direction, and not its size. The other quantities are unchecked. Measured with Dy alone, in other stacks: about −0.25 V from a 1 nm cap, of which an unknown share reached the interface (Van Elshocht et al., Journal of Vacuum Science and Technology B 27, 209, 2009). No measured shift was compared for Po.", "limits": "There is no silicon channel, gate metal or fixed charge, and the layer was put at the interface by hand. The potentials have no explicit long-range electrostatics. PET-MAD's energies favour large dipoles more than r²SCAN's do, so it probably exaggerates differences between layers. The slab's free faces can set its gap. The melt's height is fixed by an assumed volume for each oxide, which the added thickness mostly repeats.", "note": "This is one small glass. Its step scatters from glass to glass by 0.6 to 1.2 V, depending on the layer, so only the mean of many is a prediction. A state's shares are as our DFT code divides it among the atoms, and another division would give other shares.", "caution": "Some of these results are doubtful; see the notes after them.", "zero_of_the_shifts": "The blank only adds HfO₂ to HfO₂, which should shift nothing, yet its vacuum step lies 0.26 ± 0.05 V from that of the stack with no layer, for an unknown cause. So the zero of these shifts is unsure by about that much, and those from the blank were mostly more negative than the measured ones.", "threshold_shift_of_all_cells_V": {"mean": -0.681, "standard_error": 0.073, "cells": 126, "mean_from_the_stack_with_no_layer": -0.402}, "r2SCAN": {"vacuum_step_hafnia_less_silica_eV": -0.564, "slab_gap_eV": 3.427, "highest_filled_state_shares": {"O": 0.95, "Si": 0.0, "Hf": 0.04, "Dy": 0.0, "Po": 0.0}, "lowest_empty_state_shares": {"O": 0.47, "Si": 0.0, "Hf": 0.08, "Dy": 0.02, "Po": 0.43}, "threshold_shift_V": -1.126, "largest_force_left_eV_per_angstrom": 0.156, "dopants": {"Dy": {"effective_coordination_number": 4.72, "oxygen_bond_angstrom": 2.234, "share_of_its_oxygens_on_Si": 0.5, "share_of_its_oxygens_on_Hf": 0.56}, "Po": {"effective_coordination_number": 4.22, "oxygen_bond_angstrom": 2.136, "share_of_its_oxygens_on_Si": 0.22, "share_of_its_oxygens_on_Hf": 0.78}}, "Si_O_Si_bridges": 41, "oxygens_on_one_Si": 14, "O_O_bonds": 0}, "structure_from_the_learned_potentials": {"cell_angstrom": [10.5, 10.5, 29.0], "elements": "O O O O O O O O O Si O O Si Si O Si Si Si O O O O O O O Si O O O O O Si O O O O O O O O O O Si Si Si O Si O O O Si O O O Si Si O O Si Si Si O Si O Si Si O O Si O Si Si O Hf O O O O O O O Hf Hf O O O Hf Hf O Hf O O O Hf Hf O Hf O O O Hf O O O O O O Hf O O O O Hf O O Hf O Hf Hf O O O O Hf O Hf O O O O O Hf O Hf Hf O Hf Hf O Hf O Hf O O Dy O Dy Dy O Po O O Po O O O O O O O O Dy O Po O Po", "tags": "1001000100101011101011011101100011011110001100100000001011101111101100002221211212211121211222111111121212112122211111221221121112222212212221221111111111111111111111", "positions_angstrom": [[1.354, 0.493, 10.193], [7.977, 2.748, 6.735], [0.426, 9.484, 7.317], [1.111, 5.13, 17.379], [2.584, 2.646, 5.607], [4.185, 0.449, 6.069], [9.515, 9.741, 5.13], [4.09, 8.805, 10.374], [2.039, 4.202, 7.634], [7.746, 1.691, 7.93], [8.225, 8.539, 12.031], [6.371, 1.012, 7.474], [3.386, 1.843, 8.861], [0.568, 9.525, 5.691], [6.364, 3.152, 14.253], [5.084, 4.356, 9.034], [1.528, 5.553, 11.425], [9.56, 9.828, 8.105], [6.51, 10.092, 10.092], [1.297, 8.131, 5.193], [8.496, 5.999, 10.073], [4.284, 0.631, 9.316], [8.597, 4.931, 5.493], [0.044, 6.242, 11.741], [7.493, 2.105, 9.469], [0.348, 2.338, 15.971], [0.085, 3.268, 6.105], [4.014, 2.722, 12.854], [4.097, 7.511, 14.27], [8.351, 9.051, 7.35], [9.152, 0.88, 7.935], [5.559, 10.349, 6.727], [5.012, 4.104, 10.654], [6.259, 1.532, 17.258], [2.138, 6.81, 7.369], [9.545, 9.366, 9.674], [8.471, 0.648, 11.341], [5.795, 1.729, 11.392], [1.479, 4.018, 11.715], [9.245, 4.48, 8.077], [2.243, 1.184, 7.76], [7.773, 6.522, 7.445], [9.075, 5.44, 11.489], [3.25, 6.163, 13.91], [9.147, 3.828, 6.569], [1.614, 5.299, 5.311], [4.472, 2.714, 11.316], [8.038, 7.598, 5.108], [1.598, 0.23, 5.358], [6.657, 4.666, 8.704], [1.607, 3.85, 6.115], [4.051, 5.562, 8.627], [10.165, 6.702, 6.473], [6.602, 9.758, 5.587], [7.035, 1.04, 10.624], [1.216, 6.734, 6.034], [4.274, 4.928, 14.082], [0.183, 1.581, 13.024], [5.036, 9.738, 9.493], [2.69, 1.112, 6.19], [4.735, 3.364, 14.158], [2.595, 6.33, 12.409], [9.111, 9.593, 11.262], [9.182, 3.83, 11.601], [0.911, 5.162, 15.778], [8.066, 5.465, 8.625], [4.438, 3.008, 8.293], [0.016, 9.461, 12.164], [8.619, 6.443, 6.072], [5.19, 9.317, 7.958], [2.451, 5.576, 8.382], [8.099, 9.102, 5.738], [5.4, 3.987, 22.075], [3.931, 7.488, 23.462], [2.635, 2.24, 23.837], [3.36, 2.618, 18.803], [5.077, 9.237, 23.888], [8.517, 6.485, 18.992], [1.343, 1.062, 15.525], [7.93, 3.989, 21.885], [10.003, 3.985, 19.601], [6.517, 5.737, 22.366], [1.266, 2.24, 22.362], [1.401, 2.131, 20.251], [7.374, 5.07, 15.493], [8.31, 5.856, 12.842], [1.268, 9.239, 22.36], [6.469, 3.458, 16.494], [10.328, 2.237, 23.889], [2.758, 0.597, 19.802], [5.517, 9.668, 15.914], [2.636, 9.242, 23.835], [2.634, 5.743, 23.836], [3.93, 0.487, 23.465], [0.96, 9.144, 16.785], [6.363, 5.486, 20.156], [1.102, 0.069, 13.753], [4.521, 0.259, 18.905], [0.532, 2.504, 17.604], [6.188, 2.51, 20.146], [8.333, 6.289, 16.798], [2.681, 7.489, 21.878], [2.062, 9.229, 20.326], [5.075, 5.736, 23.888], [1.721, 7.806, 18.176], [7.885, 5.74, 23.841], [7.386, 9.614, 18.027], [8.124, 3.852, 19.641], [0.15, 3.99, 22.076], [9.927, 5.685, 15.267], [0.152, 7.49, 22.075], [10.329, 9.239, 23.888], [9.181, 7.489, 23.468], [2.048, 6.074, 15.022], [5.247, 4.345, 17.687], [4.711, 3.978, 19.499], [3.217, 5.255, 19.478], [6.498, 0.579, 19.215], [3.929, 3.986, 23.466], [7.931, 0.489, 21.883], [6.551, 9.275, 20.26], [7.887, 2.241, 23.842], [7.932, 7.488, 21.883], [10.286, 7.408, 19.183], [1.049, 6.059, 20.164], [6.518, 2.239, 22.368], [4.622, 7.672, 18.995], [0.411, 8.973, 14.817], [1.792, 0.152, 18.091], [2.68, 0.489, 21.879], [5.402, 0.489, 22.075], [9.183, 0.487, 23.466], [0.152, 0.489, 22.071], [1.266, 5.74, 22.362], [1.416, 3.997, 19.028], [5.077, 2.238, 23.892], [6.518, 9.238, 22.365], [6.599, 7.431, 19.342], [5.404, 7.488, 22.074], [9.18, 3.988, 23.469], [7.886, 9.241, 23.84], [2.847, 7.325, 19.751], [2.678, 3.989, 21.881], [10.328, 5.739, 23.89], [9.422, 7.647, 13.618], [8.277, 1.769, 19.167], [0.35, 2.331, 11.138], [8.528, 3.923, 14.014], [8.097, 8.125, 15.387], [4.476, 7.964, 16.277], [2.651, 10.064, 12.62], [6.595, 7.12, 17.356], [7.698, 10.024, 16.112], [7.924, 4.258, 17.722], [9.803, 10.438, 17.064], [9.84, 9.228, 19.671], [3.107, 2.426, 10.388], [9.294, 2.395, 15.478], [1.765, 5.856, 9.823], [1.07, 3.634, 15.247], [2.972, 9.384, 16.172], [3.861, 1.002, 16.844], [9.98, 7.63, 17.196], [10.131, 0.76, 18.974], [4.335, 2.713, 15.584], [2.032, 9.26, 10.869]]}, "structure_after_r2SCAN": {"cell_angstrom": [10.5, 10.5, 29.0], "elements": "O O O O O O O O O Si O O Si Si O Si Si Si O O O O O O O Si O O O O O Si O O O O O O O O O O Si Si Si O Si O O O Si O O O Si Si O O Si Si Si O Si O Si Si O O Si O Si Si O Hf O O O O O O O Hf Hf O O O Hf Hf O Hf O O O Hf Hf O Hf O O O Hf O O O O O O Hf O O O O Hf O O Hf O Hf Hf O O O O Hf O Hf O O O O O Hf O Hf Hf O Hf Hf O Hf O Hf O O Dy O Dy Dy O Po O O Po O O O O O O O O Dy O Po O Po", "tags": "1001000100101011101011011101100011011110001100100000001011101111101100002221211212211121211222111111121212112122211111221221121112222212212221221111111111111111111111", "positions_angstrom": [[1.347, 0.508, 10.279], [7.977, 2.748, 6.735], [0.426, 9.484, 7.317], [0.766, 5.425, 17.291], [2.584, 2.646, 5.607], [4.185, 0.449, 6.069], [9.515, 9.741, 5.13], [3.99, 8.876, 10.369], [2.039, 4.202, 7.634], [7.746, 1.691, 7.93], [8.028, 8.639, 11.948], [6.371, 1.012, 7.474], [3.386, 1.876, 8.816], [0.568, 9.525, 5.691], [5.931, 3.297, 14.3], [5.087, 4.361, 9.017], [1.427, 5.596, 11.389], [9.56, 9.828, 8.105], [6.454, 10.127, 10.092], [1.297, 8.131, 5.193], [8.478, 6.038, 10.047], [4.293, 0.678, 9.276], [8.597, 4.931, 5.493], [-0.05, 6.26, 11.709], [7.456, 2.128, 9.455], [-0.122, 2.558, 15.847], [0.085, 3.268, 6.105], [3.809, 2.69, 12.749], [3.892, 7.476, 14.348], [8.351, 9.051, 7.35], [9.152, 0.88, 7.935], [5.559, 10.349, 6.727], [4.999, 4.11, 10.638], [6.088, 1.811, 17.198], [2.138, 6.81, 7.369], [9.528, 9.381, 9.672], [8.429, 0.696, 11.314], [5.747, 1.763, 11.402], [1.424, 4.059, 11.678], [9.245, 4.48, 8.077], [2.243, 1.184, 7.76], [7.773, 6.522, 7.445], [9.0, 5.485, 11.485], [2.934, 6.248, 13.897], [9.147, 3.828, 6.569], [1.614, 5.299, 5.311], [4.406, 2.73, 11.266], [8.038, 7.598, 5.108], [1.598, 0.23, 5.358], [6.657, 4.666, 8.704], [1.607, 3.85, 6.115], [4.051, 5.562, 8.627], [10.165, 6.702, 6.473], [6.602, 9.758, 5.587], [6.982, 1.071, 10.614], [1.216, 6.734, 6.034], [3.776, 4.893, 14.088], [0.185, 1.578, 13.005], [4.983, 9.759, 9.488], [2.69, 1.112, 6.19], [4.302, 3.366, 14.122], [2.461, 6.447, 12.339], [9.033, 9.626, 11.241], [9.074, 3.878, 11.64], [0.48, 5.395, 15.701], [8.066, 5.465, 8.625], [4.451, 3.027, 8.249], [-0.108, 9.458, 12.17], [8.619, 6.443, 6.072], [5.19, 9.317, 7.958], [2.451, 5.576, 8.382], [8.099, 9.102, 5.738], [4.52, 4.479, 21.984], [3.051, 7.98, 23.371], [1.755, 2.733, 23.746], [2.586, 3.211, 19.144], [4.197, 9.73, 23.797], [7.765, 6.958, 18.96], [0.88, 1.242, 15.543], [7.05, 4.481, 21.794], [9.393, 4.536, 19.412], [5.637, 6.23, 22.275], [0.386, 2.733, 22.272], [0.482, 2.471, 20.113], [6.886, 5.312, 15.442], [8.112, 5.961, 12.738], [0.387, 9.732, 22.269], [5.914, 3.725, 16.479], [9.448, 2.73, 23.798], [2.164, 1.11, 19.728], [4.794, 9.873, 16.037], [1.756, 9.734, 23.744], [1.754, 6.236, 23.745], [3.05, 0.98, 23.374], [0.273, 9.483, 16.782], [5.555, 6.04, 20.077], [0.899, 0.02, 13.808], [3.92, 0.902, 18.726], [-0.124, 2.81, 17.483], [5.492, 2.964, 20.068], [7.669, 6.637, 16.759], [1.8, 7.982, 21.787], [1.55, 9.741, 20.24], [4.195, 6.229, 23.797], [1.04, 8.192, 18.17], [7.005, 6.232, 23.751], [6.743, 9.846, 18.058], [7.548, 4.304, 19.661], [-0.73, 4.482, 21.985], [9.475, 5.92, 15.272], [-0.729, 7.982, 21.984], [9.449, 9.731, 23.797], [8.301, 7.981, 23.377], [1.617, 6.273, 14.882], [4.522, 4.537, 17.545], [4.118, 4.505, 19.438], [2.641, 5.815, 19.446], [5.905, 1.06, 19.167], [3.049, 4.479, 23.375], [7.051, 0.981, 21.792], [5.724, 9.784, 20.197], [7.007, 2.733, 23.752], [7.052, 7.98, 21.793], [9.582, 7.808, 19.178], [0.386, 6.493, 20.117], [5.638, 2.732, 22.277], [3.935, 8.245, 18.818], [-0.248, 9.21, 14.828], [1.259, 0.545, 18.023], [1.8, 0.982, 21.788], [4.522, 0.982, 21.985], [8.303, 0.98, 23.375], [-0.728, 0.981, 21.981], [0.386, 6.233, 22.271], [0.891, 4.525, 19.066], [4.197, 2.73, 23.801], [5.638, 9.731, 22.274], [5.91, 7.977, 19.238], [4.524, 7.98, 21.984], [8.3, 4.481, 23.378], [7.006, 9.734, 23.75], [2.21, 7.855, 19.718], [1.798, 4.482, 21.79], [9.448, 6.232, 23.799], [8.913, 7.8, 13.714], [7.743, 2.252, 19.348], [0.262, 2.376, 11.159], [8.026, 4.129, 13.987], [7.484, 8.329, 15.364], [3.845, 8.11, 16.323], [2.503, 9.946, 12.744], [5.84, 7.397, 17.246], [7.099, 10.269, 16.139], [7.195, 4.648, 17.761], [9.08, 10.71, 16.938], [9.358, 9.65, 19.644], [3.063, 2.478, 10.307], [8.873, 2.576, 15.259], [1.718, 5.878, 9.791], [0.644, 3.857, 15.188], [2.206, 9.521, 15.89], [3.12, 0.976, 16.62], [9.322, 7.929, 17.184], [9.553, 1.293, 18.856], [3.841, 2.663, 15.491], [1.957, 9.266, 10.943]]}, "notes_on_the_results": {"known_limit": "Where our DFT code holds a lanthanide's 4f shell in the core, it uses pslibrary's PAW files with an added f projector. That projector was set by agreement with VASP, so a repeat in VASP isn't wholly independent. "}, "run_times": ["melt and quench of 2 cells with the learned potential PET-MAD, 64 runs (166 atoms): 2,064 to 7,037 s each on 4 vCPUs (AMD EPYC, Intel Xeon).", "r²SCAN relaxation in our DFT code, 128 runs (166 atoms): 518 to 2,985 s each on 16 vCPUs (AMD EPYC, Intel Xeon).", "HSE06 single point in our DFT code, 4 runs (166 atoms): 875 to 1,582 s each on 16 vCPUs (AMD EPYC, Intel Xeon)."]}